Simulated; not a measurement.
{"formula": "MgZnO2", "space_group": "Pmc2_1", "property": "a dopant's or impurity's charge states, levels and formation energy", "of": {"defect": "Pt on Zn's site"}, "series": ["Guests on Zn's site in MgZnO2 (Pmc2_1)", "Pt on Zn's site in different crystals"], "results": {"r²SCAN": {"method": {"name": "r²SCAN supercell at one k-point, searched from several starting structures in PBEsol, corrected for its size, and set against HSE06's band edges, with the energies of the states that are stable or nearly so from a larger supercell of 160 atoms", "program": "VASP 6.6.1 for the supercells and the alignment of the band edges, and our DFT code for the host's permittivities, gap in HSE06 and competing phases, with our own scripts for the search, the relaxations and the size correction", "known_error": "As it's run here, against 33 measured levels of 4d and 5d metals on a site (21 in Si or Ge), this method was 0.18 eV off on average, or 14% of the gap (35% at worst), and mostly too high, where guessing mid-gap is 26% off. Any that it didn't find in the gap (5) count as at its edge. That passed our mark. The tests of the method as it's run here weren't blind: the calculation, and our rules for which values count, were refined after results on those cases had been seen, though nothing was fitted to them. Formation energies were checked only for 8 interstitial 3d metals in Si, and were 0.43 eV (16%) from measured ones on average, and mostly too low.", "formation_energies": "They are VASP's, all lowered by 0.08 eV, which is our DFT code's difference from it on single points at a charge of +1, each with its own elements. That is because VASP's PAW files here are lighter."}, "values": {"host_band_gap_in_HSE06_eV": 3.87, "stable_charges": [2, 1, 0, -1, -2], "transition_levels": [{"charges": "+2/+1", "above_valence_band_eV": 1.09, "below_conduction_band_eV": 2.78}, {"charges": "+1/0", "above_valence_band_eV": 2.37, "below_conduction_band_eV": 1.5}, {"charges": "0/-1", "above_valence_band_eV": 3.01, "below_conduction_band_eV": 0.86}, {"charges": "-1/-2", "above_valence_band_eV": 3.73, "below_conduction_band_eV": 0.13}], "formation_energy_with_fermi_level_at_valence_band_top_eV": {"+3": 0.04, "+2": -0.3, "+1": 0.78, "0": 3.15, "-1": 6.16, "-2": 9.89}, "formation_energy_with_fermi_level_in_mid_gap_eV": 2.72, "growth_for_these_energies": {"favours_the_defect": "most", "chemical_potentials_from_elements_at_0_K_eV": {"Pt": 0.0, "Zn": -2.1}, "in_equilibrium_with": ["the phases into which the crystal would decompose, in its place", "elemental Pt", "solid ZnO from the Materials Project", "solid MgZnPtO₄ (structure from our own calculations)", "solid MgO from the Materials Project"]}, "unpaired_electrons": {"+2": 2, "+1": 1, "0": 2, "-1": 1, "-2": 0}}, "bader_charges": {"method": "Bader's partition of r²SCAN's density in our DFT code, on VASP's structures and spins, in units of e. They are usually much smaller than formal charges.", "by_the_cell's_charge": {"+2": {"guest": 1.39, "atom_that_it_replaces": 1.27, "nearest_neighbours": [{"element": "O", "count": 5, "mean_charge": -1.27, "in_the_perfect_crystal": -1.5}]}, "+1": {"guest": 1.08, "atom_that_it_replaces": 1.27, "nearest_neighbours": [{"element": "O", "count": 5, "mean_charge": -1.34, "in_the_perfect_crystal": -1.5}]}, "0": {"guest": 0.67, "atom_that_it_replaces": 1.27, "nearest_neighbours": [{"element": "O", "count": 4, "mean_charge": -1.37, "in_the_perfect_crystal": -1.5}]}, "−1": {"guest": 0.22, "atom_that_it_replaces": 1.27, "nearest_neighbours": [{"element": "O", "count": 3, "mean_charge": -1.39, "in_the_perfect_crystal": -1.5}]}, "−2": {"guest": -0.43, "atom_that_it_replaces": 1.27, "nearest_neighbours": [{"element": "O", "count": 2, "mean_charge": -1.39, "in_the_perfect_crystal": -1.5}]}}}, "second_code": {"method": "Our DFT code repeated the stable states in r²SCAN as single points on VASP's structures and spins, with its own PAW files and its own energies of the elements. It then searched each for a lower electronic state, with the spin free and the atoms held. The structures, the band edges, any change in a larger supercell and any hydrogen-like estimate are taken from the first calculation, so those aren't checked.", "levels_above_valence_band": {"(+2/+1)": {"VASP_eV": 1.09, "dft_eV": 1.13, "difference_as_percent_of_the_gap": 1.2}, "(+1/0)": {"VASP_eV": 2.37, "dft_eV": 2.43, "difference_as_percent_of_the_gap": 1.7}, "(0/−1)": {"VASP_eV": 3.01, "dft_eV": 3.02, "difference_as_percent_of_the_gap": 0.4}, "(−1/−2)": {"VASP_eV": 3.73, "dft_eV": 3.73, "difference_as_percent_of_the_gap": 0.0}}, "formation_energy_from_the_elements_in_mid_gap": {"VASP_eV": 4.89, "dft_eV": 4.81, "difference_as_percent": -1.7}, "search_by_charge": {"+2": "It found no state more than 0.05 eV lower.", "+1": "It found no state more than 0.05 eV lower.", "0": "It found no state more than 0.05 eV lower.", "−1": "It found no state more than 0.05 eV lower.", "−2": "It found no state more than 0.05 eV lower."}}, "g0w0": {"method": "Our DFT code ran G₀W₀ from r²SCAN, without spin–orbit coupling, on the host's own cell, with a k-mesh of 4×3×3, and on the defect's closed shells, with the supercell's 64 sites and one k-point. A closed shell's quasiparticle gives the level with the atoms held, and our own code corrects that for the cell's size, taking its charge as a point. VASP's energy of the relaxation that follows is added where an electron leaves, and subtracted where one arrives. A level that takes several electrons at once is the mean of its steps. These levels weren't converged in the cell's size or checked against measurements, and a d or f level can depend strongly on the functional from which G₀W₀ starts.", "host's_gap_eV": 4.8, "levels": {"(−1/−2)": {"r²SCAN's_level_as_percent_of_HSE06's_gap": 97, "G₀W₀'s_level_above_its_valence_band_eV": 4.26, "as_percent_of_its_gap": 89, "steps": [{"from_charge": -2, "to_charge": -1, "G₀W₀'s_level_with_the_atoms_held_eV": 3.28, "r²SCAN's_relaxation_energy_eV": 1.03, "change_in_a_larger_supercell_eV": -0.06}]}}}}, "HSE06": {"method": {"name": "HSE06 supercell at one k-point, with the atoms relaxed from where r²SCAN left them after a search in PBEsol, and also from where the other hybrid did, and corrected for its size, with r²SCAN's changes of energy in a larger supercell of 160 atoms", "program": "Our DFT code, after the semilocal runs in VASP 6.6.1, with our own scripts for the search, the relaxations and the size correction", "known_error": "As it's run here, against 33 measured levels of 4d and 5d metals on a site (21 in Si or Ge), this method was 0.12 eV off on average, or 10% of the gap (32% at worst), and mostly too high, where guessing mid-gap is 26% off. Any that it didn't find in the gap (6) count as at its edge. That passed our mark. The tests of the method as it's run here weren't blind: the calculation, and our rules for which values count, were refined after results on those cases had been seen, though nothing was fitted to them."}, "values": {"host_band_gap_eV": 3.87, "stable_charges": [2, 1, 0, -1, -2], "transition_levels": [{"charges": "+2/+1", "above_valence_band_eV": 0.95, "below_conduction_band_eV": 2.91}, {"charges": "+1/0", "above_valence_band_eV": 2.46, "below_conduction_band_eV": 1.41}, {"charges": "0/-1", "above_valence_band_eV": 3.01, "below_conduction_band_eV": 0.86}, {"charges": "-1/-2", "above_valence_band_eV": 3.74, "below_conduction_band_eV": 0.13}], "capture_of_a_carrier": {"charge_before": 0, "captures": "hole", "zero_phonon_line_eV": 2.46, "relaxation_energy_eV": 1.54, "mean_phonon_energy_meV": 40, "huang_rhys_factor": 38.1, "classical_barrier_to_nonradiative_capture_eV": 0.14, "emission_peak_if_radiative_eV": 0.92, "emission_width_at_300_K_eV": 0.73}}}, "DD-RSH-CAM": {"method": {"name": "DD-RSH-CAM supercell at one k-point, with the atoms relaxed from where r²SCAN left them after a search in PBEsol, and also from where the other hybrid did, and corrected for its size, with r²SCAN's changes of energy in a larger supercell of 160 atoms", "program": "Our DFT code, after the semilocal runs in VASP 6.6.1, with our own scripts for the search, the relaxations and the size correction", "known_error": "As it's run here, against 31 measured levels of 4d and 5d metals on a site (21 in Si or Ge), this method was 0.17 eV off on average, or 13% of the gap (32% at worst), and mostly too high, where guessing mid-gap is 25% off. Any that it didn't find in the gap (6) count as at its edge. That passed our mark. It gave no value for 2 more. The tests of the method as it's run here weren't blind: the calculation, and our rules for which values count, were refined after results on those cases had been seen, though nothing was fitted to them."}, "values": {"host_band_gap_eV": 5.73, "stable_charges": [3, 2, 1, 0, -1, -2], "transition_levels": [{"charges": "+3/+2", "above_valence_band_eV": 0.43, "below_conduction_band_eV": 5.3}, {"charges": "+2/+1", "above_valence_band_eV": 2.07, "below_conduction_band_eV": 3.67}, {"charges": "+1/0", "above_valence_band_eV": 3.52, "below_conduction_band_eV": 2.21}, {"charges": "0/-1", "above_valence_band_eV": 4.44, "below_conduction_band_eV": 1.29}, {"charges": "-1/-2", "above_valence_band_eV": 5.13, "below_conduction_band_eV": 0.6}], "capture_of_a_carrier": {"charge_before": 0, "captures": "hole", "zero_phonon_line_eV": 3.52, "relaxation_energy_eV": 1.64, "mean_phonon_energy_meV": 44, "huang_rhys_factor": 37.2, "classical_barrier_to_nonradiative_capture_eV": 0.54, "emission_peak_if_radiative_eV": 1.88, "emission_width_at_300_K_eV": 0.76}}}}, "formation_energy_from_the_elements_in_mid_gap": {"about": "The guest comes from its element at 0 K, and any atom that it replaces returns to its own, so no compound limits their chemical potentials. The Fermi level is in the middle of HSE06's gap, and each method has its own lowest charge there. The elements have r²SCAN's structures and magnetic orders in each method, but for weak moments and moves worth under 0.05 eV, and any change that r²SCAN found in a larger supercell is added in each. Unless it's noted otherwise, the r²SCAN and rev-vdW-DF2 values are VASP's, shifted by our DFT code's difference from it on single points in r²SCAN. The HSE06 value comes from the same code and supercells as its levels, with no dispersion forces. The rev-vdW-DF2 value comes from single points in VASP on r²SCAN's structures and spins, at each charge within 0.5 eV of the lowest in r²SCAN. HSE06's and rev-vdW-DF2's formation energies haven't been checked against measurements. HSE06's value rests on elemental Pt, and a hybrid is poorly suited to a metal with partly filled d bands.", "r²SCAN": {"program": "VASP, shifted towards our DFT code", "charge": 1, "energy_eV": 4.81}, "HSE06": {"program": "our DFT code", "charge": 1, "energy_eV": 4.73, "by_charge_with_fermi_level_at_valence_band_top_eV": {"+2": 1.84, "+1": 2.8, "0": 5.25, "−1": 8.26, "−2": 12.0}}, "rev-vdW-DF2": {"program": "VASP, shifted towards our DFT code", "charge": 1, "energy_eV": 4.75}, "agreement": {"on_the_sign": "they agree", "spread_eV": 0.08, "spread_as_percent_of_the_mean_size": 2}}, "explaining_quantities": {"about": "These are for the first supercell, and the charges that came out stable, except those whose energy is only an estimate. Each functional relaxes from the last one's structure, and stops once it's predicted to gain under 8 meV more (16 in r²SCAN, after its first step), so distances may be a few hundredths of an Å off its own minimum, or still the last one's. One k-point can split bonds that should be equal, by as much as 6% for a soft centre in a narrow gap, and so a splitting of that size doesn't show a real distortion. A guest's move off its site may be false too. Orbitals are Kohn–Sham ones at the supercell's one k-point, which misses the band edges, and count from that functional's own valence-band top with no correction for the cell's charge, so they aren't transition levels. The nearest atoms needn't all be bonded.", "host_band_edges_on_r²SCAN's_structure_with_the_mean_potentials_aligned": {"r²SCAN": {"valence_band_top_eV": 0.0, "conduction_band_bottom_eV": 2.66}, "HSE06": {"valence_band_top_eV": -0.92, "conduction_band_bottom_eV": 2.95}}, "host_static_permittivity_in_r²SCAN_principal_values": [6.5, 6.9, 7.7], "r²SCAN": {"moments_and_shares": "within VASP's atomic spheres", "nearest_atoms_of_the_replaced_atom_Å": {"O": [1.97, 1.98, 1.98, 1.99]}, "by_charge": {"+2": {"nearest_atoms_Å": {"O": [2.03, 2.03, 2.05, 2.07, 2.08]}, "guest_off_its_site_Å": 0.28, "largest_move_of_a_host_atom_Å": 0.81, "the_cell's_moment_μB": 2, "moment_on_the_guest_μB": 1.01, "highest_filled_orbital": {"eV": 0.01, "percent_on_the_guest": 30}, "lowest_empty_orbital": {"eV": 1.05, "percent_on_the_guest": 54}}, "+1": {"nearest_atoms_Å": {"O": [2.06, 2.07, 2.1, 2.13, 2.26]}, "guest_off_its_site_Å": 0.4, "largest_move_of_a_host_atom_Å": 0.79, "the_cell's_moment_μB": 1, "moment_on_the_guest_μB": 0.55, "highest_filled_orbital": {"eV": 0.73, "percent_on_the_guest": 60}, "lowest_empty_orbital": {"eV": 1.83, "percent_on_the_guest": 61}}, "0": {"nearest_atoms_Å": {"O": [2.04, 2.15, 2.24, 2.26]}, "guest_off_its_site_Å": 0.44, "largest_move_of_a_host_atom_Å": 0.45, "the_cell's_moment_μB": 2, "moment_on_the_guest_μB": 1.21, "highest_filled_orbital": {"eV": 1.16, "percent_on_the_guest": 64}, "lowest_empty_orbital": {"eV": 2.23, "percent_on_the_guest": 68}}, "-1": {"nearest_atoms_Å": {"O": [2.03, 2.1, 2.28], "Zn": [2.6]}, "guest_off_its_site_Å": 0.72, "largest_move_of_a_host_atom_Å": 0.5, "the_cell's_moment_μB": 1, "moment_on_the_guest_μB": 0.61, "highest_filled_orbital": {"eV": 1.52, "percent_on_the_guest": 64}, "lowest_empty_orbital": {"eV": 2.72, "percent_on_the_guest": 66}}, "-2": {"nearest_atoms_Å": {"O": [2.05, 2.06], "Mg": [2.62, 2.63]}, "guest_off_its_site_Å": 0.91, "largest_move_of_a_host_atom_Å": 0.41, "the_cell's_moment_μB": 0, "highest_filled_orbital": {"eV": 1.91, "percent_on_the_guest": 73}, "lowest_empty_orbital": {"eV": 3.79, "percent_on_the_guest": 8}}}}, "HSE06": {"moments_and_shares": "Hirshfeld's and Voronoi's, in our DFT code", "nearest_atoms_of_the_replaced_atom_Å": {"O": [1.97, 1.98, 1.98, 1.99]}, "by_charge": {"+2": {"nearest_atoms_Å": {"O": [2.01, 2.01, 2.01, 2.04, 2.05]}, "guest_off_its_site_Å": 0.28, "largest_move_of_a_host_atom_Å": 0.83, "the_cell's_moment_μB": 2, "moment_on_the_guest_μB": 1.08, "highest_filled_orbital": {"eV": 0.1, "percent_on_the_guest": 29}, "lowest_empty_orbital": {"eV": 2.48, "percent_on_the_guest": 50}}, "+1": {"nearest_atoms_Å": {"O": [2.05, 2.05, 2.06, 2.09, 2.22]}, "guest_off_its_site_Å": 0.39, "largest_move_of_a_host_atom_Å": 0.82, "the_cell's_moment_μB": 1, "moment_on_the_guest_μB": 0.59, "highest_filled_orbital": {"eV": 0.87, "percent_on_the_guest": 51}, "lowest_empty_orbital": {"eV": 3.29, "percent_on_the_guest": 54}}, "0": {"nearest_atoms_Å": {"O": [2.06, 2.16, 2.2, 2.21]}, "guest_off_its_site_Å": 0.35, "largest_move_of_a_host_atom_Å": 0.41, "the_cell's_moment_μB": 2, "moment_on_the_guest_μB": 1.32, "highest_filled_orbital": {"eV": 1.47, "percent_on_the_guest": 56}, "lowest_empty_orbital": {"eV": 3.83, "percent_on_the_guest": 62}}, "-1": {"nearest_atoms_Å": {"O": [2.02, 2.09, 2.27], "Zn": [2.63]}, "guest_off_its_site_Å": 0.7, "largest_move_of_a_host_atom_Å": 0.46, "the_cell's_moment_μB": 1, "moment_on_the_guest_μB": 0.65, "highest_filled_orbital": {"eV": 1.9, "percent_on_the_guest": 47}, "lowest_empty_orbital": {"eV": 4.25, "percent_on_the_guest": 48}}, "-2": {"nearest_atoms_Å": {"O": [2.03, 2.03], "Mg": [2.63, 2.63]}, "guest_off_its_site_Å": 0.92, "largest_move_of_a_host_atom_Å": 0.39, "the_cell's_moment_μB": 0, "highest_filled_orbital": {"eV": 2.23, "percent_on_the_guest": 50}, "lowest_empty_orbital": {"eV": 5.03, "percent_on_the_guest": 3}}}}, "DD-RSH-CAM": {"moments_and_shares": "Hirshfeld's and Voronoi's, in our DFT code", "nearest_atoms_of_the_replaced_atom_Å": {"O": [1.98, 1.98, 1.98, 1.99]}, "by_charge": {"+3": {"nearest_atoms_Å": {"O": [1.87, 1.87, 1.9, 2.01, 2.01]}, "guest_off_its_site_Å": 0.3, "largest_move_of_a_host_atom_Å": 0.86, "the_cell's_moment_μB": 1, "moment_on_the_guest_μB": 0.5, "highest_filled_orbital": {"eV": -0.28, "percent_on_the_guest": 0}, "lowest_empty_orbital": {"eV": 3.71, "percent_on_the_guest": 46}}, "+2": {"nearest_atoms_Å": {"O": [2.0, 2.0, 2.01, 2.03, 2.03]}, "guest_off_its_site_Å": 0.28, "largest_move_of_a_host_atom_Å": 0.86, "the_cell's_moment_μB": 2, "moment_on_the_guest_μB": 1.11, "highest_filled_orbital": {"eV": 0.04, "percent_on_the_guest": 28}, "lowest_empty_orbital": {"eV": 4.59, "percent_on_the_guest": 52}}, "+1": {"nearest_atoms_Å": {"O": [2.04, 2.05, 2.05, 2.08, 2.21]}, "guest_off_its_site_Å": 0.36, "largest_move_of_a_host_atom_Å": 0.85, "the_cell's_moment_μB": 1, "moment_on_the_guest_μB": 0.64, "highest_filled_orbital": {"eV": 0.94, "percent_on_the_guest": 48}, "lowest_empty_orbital": {"eV": 5.53, "percent_on_the_guest": 56}}, "0": {"nearest_atoms_Å": {"O": [2.12, 2.17, 2.17, 2.19]}, "guest_off_its_site_Å": 0.21, "largest_move_of_a_host_atom_Å": 0.31, "the_cell's_moment_μB": 2, "moment_on_the_guest_μB": 1.45, "highest_filled_orbital": {"eV": 1.71, "percent_on_the_guest": 54}, "lowest_empty_orbital": {"eV": 6.22, "percent_on_the_guest": 56}}, "-1": {"nearest_atoms_Å": {"O": [2.05, 2.08, 2.31], "Zn": [2.69]}, "guest_off_its_site_Å": 0.66, "largest_move_of_a_host_atom_Å": 0.41, "the_cell's_moment_μB": 1, "moment_on_the_guest_μB": 0.72, "highest_filled_orbital": {"eV": 2.25, "percent_on_the_guest": 51}, "lowest_empty_orbital": {"eV": 6.39, "percent_on_the_guest": 30}}, "-2": {"nearest_atoms_Å": {"O": [2.02, 2.02], "Mg": [2.64, 2.64]}, "guest_off_its_site_Å": 0.92, "largest_move_of_a_host_atom_Å": 0.46, "the_cell's_moment_μB": 0, "highest_filled_orbital": {"eV": 2.8, "percent_on_the_guest": 54}, "lowest_empty_orbital": {"eV": 6.92, "percent_on_the_guest": 3}}}}}, "structure": {"host": {"relaxed_in": "r²SCAN", "relaxed_by": "our DFT code", "cell": {"a": 3.265, "b": 5.614, "c": 5.153}, "sites": [["Mg", "2a", 0, 0.1706, 0], ["Zn", "2b", 0.5, 0.333, 0.5002], ["O", "2a", 0, 0.1638, 0.6163], ["O", "2b", 0.5, 0.3324, 0.1146]], "starting_structure": "an ordered model of a disordered alloy, made by putting other elements into a structure from the Materials Project or the Crystallography Open Database and relaxing it with the learned potential PET-OMat"}, "defect_in_r²SCAN": {"supercell_vectors_Å": [[-6.529, 5.614, 5.153], [-6.529, 5.614, -5.153], [-6.529, -5.614, 5.153]], "the_16_nearest_atoms_from_the_guest_by_charge_Å": {"+2": [["O", -1.78, -0.95, 0.23], ["O", 1.78, -0.95, 0.23], ["O", 0.0, 2.03, 0.24], ["O", 0.0, 0.04, -2.07], ["O", 0.0, 0.03, 2.08], ["Mg", -1.72, -0.92, 2.26], ["Mg", 1.73, -0.92, 2.26], ["Zn", 0.0, 2.03, 2.32], ["Mg", -1.65, -2.88, -0.33], ["Mg", 1.65, -2.88, -0.33], ["Mg", -1.67, -0.88, -2.77], ["Mg", 1.67, -0.88, -2.76], ["Mg", -1.69, 2.89, -0.33], ["Mg", 1.7, 2.89, -0.33], ["Zn", 0.0, 1.98, -2.78], ["Zn", -3.41, 0.11, -0.32]], "+1": [["O", -0.41, 2.0, 0.23], ["O", 1.56, -1.34, 0.22], ["O", -0.12, -0.05, 2.09], ["O", -0.16, -0.06, -2.12], ["O", -1.97, -1.09, 0.19], ["Mg", 1.51, -1.13, 2.21], ["Zn", -0.27, 1.93, 2.26], ["Mg", -1.87, -1.03, 2.16], ["Mg", 1.36, 2.71, -0.32], ["Zn", 3.06, -0.1, -0.31], ["Mg", 1.44, -1.06, -2.78], ["Zn", -0.25, 1.85, -2.8], ["Mg", -1.85, -1.02, -2.69], ["Mg", -2.05, 2.76, -0.38], ["Mg", 1.38, -3.15, -0.39], ["O", 2.97, 1.77, 0.29]], "0": [["O", 1.57, -1.19, 0.54], ["O", -0.52, 2.05, 0.38], ["O", -0.4, 0.08, -2.21], ["O", -2.05, -0.86, 0.4], ["Zn", 2.94, 0.06, -0.21], ["Mg", 1.29, -0.92, 2.5], ["O", -0.36, 0.03, 2.99], ["Mg", 1.2, 2.82, -0.2], ["Zn", -0.42, 1.93, 2.38], ["Mg", 1.24, -0.86, -2.75], ["Mg", 1.27, -2.93, -0.23], ["Mg", -2.01, -0.85, 2.38], ["Mg", -2.0, -2.75, -0.18], ["Zn", -0.42, 1.97, -2.75], ["O", 2.86, 1.93, 0.4], ["Mg", -2.03, -0.86, -2.72]], "-1": [["O", 1.26, -1.47, 0.59], ["O", -0.78, 1.92, 0.35], ["O", -0.68, -0.07, -2.18], ["Zn", 2.59, -0.09, -0.2], ["Mg", 0.98, 2.59, -0.2], ["O", -2.49, -1.21, 0.46], ["Mg", 0.96, -1.12, 2.5], ["Zn", -0.69, 1.68, 2.34], ["Mg", 0.95, -1.03, -2.68], ["O", -0.68, -0.18, 3.06], ["O", 2.67, 1.8, 0.44], ["Mg", 0.96, -3.16, -0.22], ["Zn", -0.68, 1.79, -2.74], ["O", 2.63, -0.16, -2.2], ["Mg", -2.3, -1.06, 2.35], ["O", 0.98, 2.7, -2.17]], "-2": [["O", 2.03, -0.24, 0.2], ["O", -2.03, -0.24, 0.2], ["Mg", 1.57, -2.06, -0.42], ["Mg", -1.58, -2.06, -0.41], ["Mg", 1.55, -0.09, 2.14], ["Mg", -1.56, -0.08, 2.14], ["O", -0.01, 0.85, -2.75], ["O", 0.0, 2.94, 0.27], ["O", 0.0, 0.86, 2.97], ["O", 0.0, -3.15, 0.15], ["Mg", 1.63, -0.11, -2.92], ["Mg", -1.64, -0.11, -2.92], ["Zn", -0.01, 2.65, 2.16], ["Zn", 3.39, 0.88, -0.48], ["O", 1.63, -2.02, -2.4], ["O", -1.64, -2.02, -2.4]]}}}, "notes": {"on all the methods": ["Charges from +4 to −2 were calculated, in a supercell of 64 atoms whose images lie 10.0 Å apart. There, at one mean-value k-point, away from Γ, VASP relaxed 115 defect structures with PBEsol, and then, with r²SCAN, the best at each charge that the defect held. A relaxation stops, often at its first step in the second functional, once it is predicted to gain under 4 meV more in the first or 8 meV in the second (16 after its first step), and that gain is counted. One that runs out of steps may have up to 50 meV left. The size correction (after Kumagai and Oba) uses a static permittivity of 6.5 to 7.7 by axis. Of the structures in PBEsol, 64 began from random distortions, at charges of +3, +2, +1, 0, −1 and −2. Where PBEsol left other forms near the best there, the lowest few were relaxed in r²SCAN too. Last, 16 in PBEsol began from the best structure of a nearby charge. That stage found no clearly lower state that is counted. Since the first supercell's size can decide between close structures, three more of them, at charges of 0, −1 and −2, were relaxed in r²SCAN in a larger one too. No clearly lower state came of that.", "Only the nearest neighbours are listed, so longer bonds may be left out.", "Every value leaves out spin–orbit coupling, which in r²SCAN hardly changes the host's gap. It is strong in the 5d shell of Pt, so any level or spin that involves that shell is less sure.", "The host was relaxed with its symmetry kept. On a coarser k-mesh that both codes took, VASP's gap with the supercell's PAW files differs from our DFT code's in HSE06 by −0.040 eV (−1.0%), and in DD-RSH-CAM by −0.059 eV (−1.0%). The conduction-band bottom is set by our DFT code's gap, so depths below it from VASP's cells would change by as much against VASP's own.", "DD-RSH-CAM's share of exact exchange comes from the electronic permittivity in r²SCAN, and wasn't made self-consistent. Fitted to the screening in the random-phase approximation on r²SCAN's bands, its inverse range is 1.39 Å⁻¹.", "The search can still miss a lower structure. In 91 settled defects of a random sample, twelve further random starting structures at each charge that they held lowered the least energy at some Fermi level by over 0.1 eV in 11, in r²SCAN's first supercell. The median of those falls was 0.4 eV (17% of the gap), and the largest 1.9 eV. Counting unstable charges too, 27 of 424 states fell by over 0.1 eV. This record's values include no such further random structures.", "To scale any error here, 0.1 eV is 2.6% of this crystal's gap in HSE06. The tests and other runs of ours that the methods' notes cite mostly used earlier builds of the programs."], "on r²SCAN": ["Aligned by the mean electrostatic potential, HSE06's valence-band top lies 0.92 eV below r²SCAN's, and its conduction-band bottom 0.29 eV above r²SCAN's, whose gap is 2.66 eV with the supercell's settings. Unless it is said below, a deep level stays put while those edges move, so its depth changes by that edge's shift.", "With r²SCAN, VASP also relaxed the states that are stable or nearly so in a larger supercell, of 160 atoms whose images lie 13.1 Å apart, and corrected them likewise. That changed their energies by −0.25 eV at +2, −0.15 eV at +1, 0.00 eV at 0, +0.03 eV at −1 and −0.03 eV at −2. The results include those changes, while the structures and the relaxation that follows a capture are the first cell's. Any other charge takes the change of the nearest one that was repeated. Counting from the valence-band top, the first cell alone gave (+2/+1) at 0.99 eV; (+1/0) at 2.21 eV; (0/−1) at 2.98 eV; (−1/−2) at 3.79 eV. A still larger cell might move (+1/0) and the formation energy by up to as much again, either way.", "At a charge of +2, with two unpaired electrons and 54% of the atoms' spin on one Pt, it has 5 O at 2.03 to 2.08 Å, where Zn had 4 O at 1.98 Å, and lies 0.3 Å off the site, and one O atom has moved 0.8 Å towards the defect's site. At a charge of +1, with one unpaired electron and 85% of the atoms' spin on one Pt and one O, it has 5 O at 2.06 to 2.26 Å, where Zn had 4 O at 1.98 Å, and lies 0.4 Å off the site, and one O atom has moved 0.8 Å towards the defect's site. At a charge of 0, with two unpaired electrons and 66% of the atoms' spin on one Pt, it has 4 O at 2.04 to 2.26 Å, where Zn had 4 O at 1.98 Å, and lies 0.4 Å off the site. At a charge of −1, with one unpaired electron and 67% of the atoms' spin on one Pt, it has 3 O at 2.03 to 2.28 Å, where Zn had 4 O at 1.98 Å (of which 1 O is now 2.80 Å away), and lies 0.7 Å off the site. At a charge of −2, it has 2 O at 2.06 Å, where Zn had 4 O at 1.98 Å (of which 2 O are now 2.88 to 2.95 Å away), and lies 0.9 Å off the site.", "These energies put the crystal 51 meV per atom above its competing phases of other formulas, so it is taken as level with them, which narrows the chemical potentials' range or fixes them.", "Of that relaxation, 0.28 eV is the correction for the cell's size, mostly for the ions' polarisation beyond it. The motion and its forces are only those within the cell. The two states' parabolas cross 0.27 eV up, which is the classical barrier to capture without light. Any error in HSE06's gap passes into these energies. With the atoms held, the captured hole's level lies near its band as the supercell's own run has that, which needn't be at the edge from which these energies count. So it may be mixed with that band's states, which would weaken the forces, and the phonons' energy, the Huang–Rhys factor and any emission's width aren't settled. This isn't the light of a transition within Pt's own d or f shells, which wasn't calculated. In our tests of an earlier version of this method in GaN, emission peaks were 0.15 to 0.9 eV too low, or 4 to 26% of its gap.", "Where Pt has a partly filled d or f shell, its levels are less sure, since r²SCAN misplaces such a shell. That near the conduction-band bottom, and at so high a charge, (−1/−2) may not lie in the gap at all, given the error of the correction for the cell's size.", "These numbers aren't settled, and are only for information. With the Fermi level at the valence-band top, the formation energy came out at 2.38 eV at a charge of +4.", "O₂ is taken as no richer than at 1000 K and 1 bar, and all else is at 0 K. With the Fermi level less than 0.15 eV above the valence-band top its energy is below zero, so it would form until it had pushed the Fermi level back. No growth is in equilibrium with so unstable a crystal. ", "The size correction reaches 3.3 eV in the first supercell, so the energy at a charge of +3 and +2 is less sure. The level (−1/−2) lies inside r²SCAN's own conduction band, and would leave the gap if it moved with that edge to HSE06's. HSE06 often makes so wide a gap too narrow, by a few tenths of an eV or, in the widest, by over 2 eV, so levels may lie further from one edge or both than is given, and one just inside the true gap may be missed. The edges' error also passes into the formation energies of charged states, and of those with a shallow or localised carrier.", "The chemical potentials rest on energies at 0 K in r²SCAN, by our DFT code, of the elements, the host and any competing phases, each relaxed within its symmetry and searched for lower magnetic states in small cells. Those phases were picked from lists of known and predicted crystals by earlier calculations and learned potentials' estimates, so one may have been missed. Unmeasured cells that seem to be only the host with a little of the guest weren't counted.", "The potentials depend on a compound of which our lists have no measured structure. If it isn't really so stable, the defect would usually cost less."], "on HSE06": ["Our DFT code then relaxed the perfect cell and eight of the defect's structures in HSE06, on the same lattice. The perfect cell's atoms moved by up to 0.01 Å, which gained 0.01 eV, and the defect's structures were given the same moves beforehand. The valence-band top and the gap of 3.87 eV are HSE06's by our DFT code for the crystal's own cell, whose atoms were relaxed likewise, but on a k-mesh and with its symmetry kept. That hardly changed the gap.", "At each structure's end our DFT code searched for a lower electronic state, with the net spin free. The atoms were held in that search, so it can miss a state that is lower only once they have moved. For the states that count it found none more than 0.03 eV lower.", "At a charge of 0 the defect was also relaxed from the structure and spin that it has in DD-RSH-CAM, which gave no clearly lower state that it holds tightly.", "With r²SCAN, VASP also relaxed the states that are stable or nearly so in a larger supercell, of 160 atoms whose images lie 13.1 Å apart, and corrected them likewise. That changed their energies by −0.25 eV at +2, −0.15 eV at +1, 0.00 eV at 0, +0.03 eV at −1 and −0.03 eV at −2. HSE06 wasn't run in that cell, and its energies at those charges are given the same changes. A still larger cell might move a level by up to as much again, either way. Any other charge takes the change of the nearest one that was repeated.", "As the Fermi level rises through the gap, the defect's charge goes from +2 to +1, then 0, then −1, then −2. (+2/+1) lies 0.95 eV above the valence-band top and 2.91 eV below the conduction-band bottom. (+1/0) lies 2.46 eV above the valence-band top and 1.41 eV below the conduction-band bottom. (0/−1) lies 3.01 eV above the valence-band top and 0.86 eV below the conduction-band bottom. (−1/−2) lies 3.74 eV above the valence-band top and 0.13 eV below the conduction-band bottom.", "At a charge of +2, with two unpaired electrons and 53% of the atoms' spin on one Pt, it has 5 O at 2.01 to 2.05 Å, where Zn had 4 O at 1.98 Å, and lies 0.3 Å off the site, and one O atom has moved 0.8 Å towards the defect's site. At a charge of +1, with one unpaired electron and 59% of the atoms' spin on one Pt, it has 5 O at 2.05 to 2.22 Å, where Zn had 4 O at 1.98 Å, and lies 0.4 Å off the site, and one O atom has moved 0.8 Å towards the defect's site. At a charge of 0, with two unpaired electrons and 66% of the atoms' spin on one Pt, it has 4 O at 2.06 to 2.21 Å, where Zn had 4 O at 1.98 Å, and lies 0.3 Å off the site. At a charge of −1, with one unpaired electron and 65% of the atoms' spin on one Pt, it has 3 O at 2.02 to 2.27 Å, where Zn had 4 O at 1.98 Å (of which 1 O is now 2.82 Å away), and lies 0.7 Å off the site. At a charge of −2, it has 2 O at 2.03 Å, where Zn had 4 O at 1.98 Å (of which 2 O are now 2.90 to 2.96 Å away), and lies 0.9 Å off the site.", "The defect's own relaxation in HSE06 gained 0.56 eV at +4, 0.18 eV at +3, 0.05 eV at +2, 0.04 eV at +1, 0.04 eV at 0, 0.03 eV at −1 and 0.03 eV at −2.", "At a charge of 0 the defect can capture a hole from the valence-band top, which frees 2.46 eV. The atoms then move, by 6.0 amu^½ Å in mass-weighted distance, and give 1.54 eV to phonons, so the emission peaks at 0.92 eV. Of that relaxation, 0.32 eV is the correction for the cell's size, mostly for the ions' polarisation beyond it. The motion and its forces are only those within the cell. By the forces that set off that motion, the phonons' mean energy is 40 meV, and so the Huang–Rhys factor is 38. That makes the band 0.59 eV wide at half its height in the cold, and 0.73 eV at 300 K. The two states' parabolas cross 0.14 eV up, which is the classical barrier to capture without light. Any error in HSE06's gap passes into these energies. Stiff modes rule the phonons' mean energy, so the Huang–Rhys factor is a lower bound. This isn't the light of a transition within Pt's own d or f shells, which wasn't calculated. This hybrid's light, as it's calculated here, wasn't checked against measurement.", "Where Pt has a partly filled d or f shell, its levels are less sure, since its starting structures and spins come from semilocal functionals, and a hybrid too can misplace such a shell. That near the conduction-band bottom, and at so high a charge, (−1/−2) may not lie in the gap at all, given the error of the correction for the cell's size.", "HSE06 often makes so wide a gap too narrow, by a few tenths of an eV or, in the widest, by over 2 eV, so levels may lie further from one edge or both than is given, and one just inside the true gap may be missed."], "on DD-RSH-CAM": ["Our DFT code then relaxed the perfect cell and eight of the defect's structures in DD-RSH-CAM, on the same lattice. The perfect cell's atoms moved by up to 0.01 Å, which gained 0.01 eV, and the defect's structures were given the same moves beforehand. The valence-band top and the gap of 5.73 eV are DD-RSH-CAM's by our DFT code for the crystal's own cell, whose atoms were relaxed likewise, but on a k-mesh and with its symmetry kept. That widened the gap by 0.01 eV. DD-RSH-CAM's share of exact exchange falls from 100% at short range to 30% at long range, which is the inverse of the crystal's electronic permittivity, and is half way between at 0.3 Å.", "At each structure's end our DFT code searched for a lower electronic state, with the net spin free. The atoms were held in that search, so it can miss a state that is lower only once they have moved. For the states that count it found none more than 0.03 eV lower.", "At a charge of 0 the defect was also relaxed from the structure and spin that it has in HSE06, which gave no clearly lower state that it holds tightly.", "With r²SCAN, VASP also relaxed the states that are stable or nearly so in a larger supercell, of 160 atoms whose images lie 13.1 Å apart, and corrected them likewise. That changed their energies by −0.25 eV at +2, −0.15 eV at +1, 0.00 eV at 0, +0.03 eV at −1 and −0.03 eV at −2. DD-RSH-CAM wasn't run in that cell, and its energies at those charges are given the same changes. A still larger cell might move a level by up to as much again, either way. Any other charge takes the change of the nearest one that was repeated.", "As the Fermi level rises through the gap, the defect's charge goes from +3 to +2, then +1, then 0, then −1, then −2. (+3/+2) lies 0.43 eV above the valence-band top and 5.30 eV below the conduction-band bottom. (+2/+1) lies 2.07 eV above the valence-band top and 3.67 eV below the conduction-band bottom. (+1/0) lies 3.52 eV above the valence-band top and 2.21 eV below the conduction-band bottom. (0/−1) lies 4.44 eV above the valence-band top and 1.29 eV below the conduction-band bottom. (−1/−2) lies 5.13 eV above the valence-band top and 0.60 eV below the conduction-band bottom.", "That puts (+2/+1) 2.78 eV, (+1/0) 1.50 eV, (0/−1) 0.86 eV and (−1/−2) 0.13 eV below HSE06's conduction-band bottom.", "At a charge of +2, with two unpaired electrons and 54% of the atoms' spin on one Pt, it has 5 O at 2.00 to 2.03 Å, where Zn had 4 O at 1.98 Å, and lies 0.3 Å off the site, and one O atom has moved 0.9 Å towards the defect's site. At a charge of +3, with one unpaired electron and 48% of the atoms' spin on one Pt, it has 5 O at 1.87 to 2.01 Å, where Zn had 4 O at 1.98 Å, and lies 0.3 Å off the site, and one O atom has moved 0.9 Å towards the defect's site. At a charge of +1, with one unpaired electron and 63% of the atoms' spin on one Pt, it has 5 O at 2.04 to 2.21 Å, where Zn had 4 O at 1.98 Å, and lies 0.4 Å off the site, and one O atom has moved 0.9 Å towards the defect's site. At a charge of 0, with two unpaired electrons and 72% of the atoms' spin on one Pt, it has 4 O at 2.12 to 2.19 Å, where Zn had 4 O at 1.98 Å. At a charge of −1, with one unpaired electron and 71% of the atoms' spin on one Pt, it has 3 O at 2.05 to 2.31 Å, where Zn had 4 O at 1.98 Å (of which 1 O is now 2.86 Å away), and lies 0.7 Å off the site.", "The defect's own relaxation in DD-RSH-CAM gained 1.35 eV at +4, 0.36 eV at +3, 0.12 eV at +2, 0.10 eV at +1, 0.16 eV at 0, 0.10 eV at −1 and 0.10 eV at −2.", "At a charge of 0 the defect can capture a hole from the valence-band top, which frees 3.52 eV. The atoms then move, by 6.1 amu^½ Å in mass-weighted distance, and give 1.64 eV to phonons, so the emission peaks at 1.88 eV. Of that relaxation, 0.34 eV is the correction for the cell's size, mostly for the ions' polarisation beyond it. The motion and its forces are only those within the cell. By the forces that set off that motion, the phonons' mean energy is 44 meV, and so the Huang–Rhys factor is 37. That makes the band 0.63 eV wide at half its height in the cold, and 0.76 eV at 300 K. The two states' parabolas cross 0.54 eV up, which is the classical barrier to capture without light. Any error in DD-RSH-CAM's gap passes into these energies. Stiff modes rule the phonons' mean energy, so the Huang–Rhys factor is a lower bound. This isn't the light of a transition within Pt's own d or f shells, which wasn't calculated. This hybrid's light, as it's calculated here, wasn't checked against measurement.", "Where Pt has a partly filled d or f shell, its levels are less sure, since its starting structures and spins come from semilocal functionals, and a hybrid too can misplace such a shell.", "In our tests on oxides of Zn, Cd or main-group metals, DD-RSH-CAM's gap was usually wider than the measured one, in nine of them by 0.7 eV on average. So this gap may be too wide, and levels may lie nearer one edge or both than is given."]}, "run_times": ["HSE06 single point, with a search for lower states, in our DFT code, 2 runs (64 atoms): 159 to 1,679 s each on 8 vCPUs (AMD EPYC, Intel Xeon).", "HSE06 relaxation, with a search for lower states, in our DFT code, 9 runs (64 atoms): 133 to 959 s each on 8 vCPUs (AMD EPYC, Intel Xeon).", "HSE06 band edges of the host in our DFT code (8 atoms): 12 s on 16 vCPUs (AMD EPYC).", "HSE06 relaxation of the host's own cell in our DFT code (8 atoms): 16 s on 8 vCPUs (AMD EPYC).", "HSE06 band edges of the host in our DFT code (8 atoms): 24 s on 8 vCPUs (AMD EPYC).", "DD-RSH-CAM single point, with a search for lower states, in our DFT code, 2 runs (64 atoms): 240 to 910 s each on 8 vCPUs (AMD EPYC).", "DD-RSH-CAM relaxation, with a search for lower states, in our DFT code, 9 runs (64 atoms): 191 to 3,885 s each on 8 vCPUs (AMD EPYC, Intel Xeon).", "DD-RSH-CAM band edges of the host in our DFT code (8 atoms): 14 s on 16 vCPUs (AMD EPYC).", "DD-RSH-CAM relaxation of the host's own cell in our DFT code (8 atoms): 81 s on 8 vCPUs (Intel Xeon).", "DD-RSH-CAM band edges of the host in our DFT code (8 atoms): 54 s on 8 vCPUs (Intel Xeon).", "HSE06 single point of a reference in our DFT code, 2 runs (1 to 2 atoms): 17 to 28 s each on 8 vCPUs (AMD EPYC).", "r²SCAN single point, with a search for lower states, in our DFT code, 6 runs (64 atoms): 73 to 235 s each on 8 vCPUs (AMD EPYC, Intel Xeon).", "r²SCAN single point of a reference in our DFT code, 2 runs (1 to 2 atoms): 3 to 10 s each on 8 vCPUs (AMD EPYC).", "G₀W₀ of the host in our DFT code (8 atoms): 19 s on 16 vCPUs (AMD EPYC).", "G₀W₀ of a doped supercell in our DFT code (64 atoms): 94 s on 16 vCPUs (AMD EPYC)."]}